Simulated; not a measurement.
{"formula": "RbKSc2S4", "space_group": "P-6m2", "property": "relaxed structure and formation energy", "method": {"name": "r²SCAN", "program": "dft", "known_error": "On compounds other than oxides and halides in our tests, it missed measured formation enthalpies by 0.06 eV per atom and volumes by 1.6% on average. Its competing phases and elements may have used any of our builds. Put on one zero, their energies agreed within 0.13 meV per atom in nine of ten, but about one magnetic run in fifty ended in another state."}, "notes": ["A learned potential took the relaxation's first steps, and DFT finished it. No distortion of lower symmetry was looked for, except any that an order of spins or orbitals brings, so the crystal may be unstable against one.", "The hull is built from a list of measured and predicted phases of these elements, in the same method. Most of those were relaxed by a learned potential and then loosely by DFT, which in a few left the potential's cell as it was.", "In our tests the cohesive energies of 22 transition metals missed by 0.4 eV per atom on average, and a compound carries its elements' errors in proportion.", "A label such as S1 counts that element's sites, in the structure's order.", "Our list of phases has no other structure of this formula, so none was compared.", "The gap in r²SCAN is typically 20 to 30% too narrow, by our tests."], "structure": {"cell": {"a": 3.835, "c": 14.861}, "sites": [["Rb", "1a", 0, 0, 0], ["K", "1d", "1/3", "2/3", 0.5], ["Sc", "2i", "2/3", "1/3", 0.2556], ["S", "2g", 0, 0, 0.3497], ["S", "2h", "1/3", "2/3", 0.1617]], "relaxed_in": "r²SCAN", "before_relaxation": {"source": "a calculated one from the Open Quantum Materials Database", "space_group": "P-6m2", "cell": {"a": 3.838, "c": 14.866}, "sites": [["Rb", "1a", 0, 0, 0], ["K", "1d", "1/3", "2/3", 0.5], ["Sc", "2i", "2/3", "1/3", 0.2556], ["S", "2g", 0, 0, 0.3499], ["S", "2h", "1/3", "2/3", 0.1613]]}}, "values": {"formation_energy_eV_per_atom": -2.012, "energy_above_hull_meV_per_atom": 1, "cohesive_energy_eV_per_atom": 4.7, "band_gap_eV": 2.16, "gap_is_direct": false, "least_direct_gap_eV": 2.9, "density_g_per_cm3": 3.01, "volume_Å3_per_atom": 23.66, "magnetic_order": "none", "dimensions_of_bonding": 3, "is_polar": false, "nearest_neighbours_Å": {"Sc–S": 2.62, "K–S": 3.15, "Rb–S": 3.27}, "neighbours": {"Rb": "6 S at 3.27 Å [distorted RbS₆ trigonal prism]", "K": "6 S at 3.15 Å [KS₆ trigonal prism]", "Sc": "6 S at 2.62 Å [ScS₆ octahedron, angles 86 to 94°]", "S1": "3 Sc at 2.62 Å and 3 K at 3.15 Å", "S2": "3 Sc at 2.62 Å and 3 Rb at 3.27 Å"}, "shortest_distances_of_other_pairs_Å": {"Rb–Rb": 3.83, "K–K": 3.83, "Sc–Sc": 3.83}, "lowest_mixture_of_other_formulas": [{"formula": "KScS2", "space_group": "R-3m", "share_of_atoms": 0.5, "formation_energy_eV_per_atom": -2.033}, {"formula": "RbScS2", "space_group": "R-3m", "share_of_atoms": 0.5, "formation_energy_eV_per_atom": -1.994}], "energy_above_that_mixture_meV_per_atom": 1}, "notes_on_the_results": {"notes": ["Through its 6 S, Sc shares edges with 6 Sc. That count leaves out Rb and K.", "The formation energy is relative to bcc Rb, bcc K, hcp Sc (ferromagnetic in r²SCAN, unlike the real metal; the moments lower that metal by about 40 meV per Sc atom) and orthorhombic S₈.", "The relaxed crystal is itself among the listed phases, one from OQMD.", "No moments survive from a start with parallel spins.", "The band gap is indirect, from Γ to M. The least direct gap lies at Γ."]}, "run_times": {"relaxation_and_ground_state": ["The learned potential PET-MAD, first guess at the structure, which DFT may not use (8 atoms): 9 s on 4 vCPUs (AMD EPYC).", "r²SCAN single point, 2 runs (8 atoms): 8 s (72 k-points, spin-polarised) and 9 s (300 k-points) on 4 vCPUs (Intel Xeon).", "r²SCAN relaxation (8 atoms, 72 k-points, 3 steps): 8 s on 4 vCPUs (Intel Xeon).", "r²SCAN single point with band energies, 3 runs (8 atoms, 72 k-points): from 10 s (bands at 56 k-points) to 17 s (bands at 19 k-points) on 4 vCPUs (Intel Xeon), summing to 39 s.", "Together these used 4.9 vCPU-minutes."]}}